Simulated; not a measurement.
{"formula": "LaRu2GeP", "space_group": "I4mm", "property": "relaxed structure and formation energy", "method": {"name": "r²SCAN", "program": "dft", "known_error": "On compounds other than oxides and halides in our tests, it missed measured formation enthalpies by 0.06 eV per atom and volumes by 1.6% on average. Its competing phases and elements may have used one too. Put on one zero, their energies agreed within 0.13 meV per atom in nine of ten, but about one magnetic run in fifty ended in another state."}, "notes": ["A learned potential took the relaxation's first steps, and DFT finished it. No distortion of lower symmetry was looked for, except any that an order of spins or orbitals brings, so the crystal may be unstable against one.", "The hull is built from a list of measured and predicted phases of these elements, in the same method. Most of those were relaxed by a learned potential and then loosely by DFT, which in a few left the potential's cell as it was.", "In our tests the cohesive energies of 22 transition metals missed by 0.4 eV per atom on average, and a compound carries its elements' errors in proportion.", "The states at the Fermi level are averaged over about 0.1 eV.", "Our list of phases has no other structure of this formula, so none was compared."], "values": {"formation_energy_eV_per_atom": -0.974, "energy_above_hull_meV_per_atom": 0, "cohesive_energy_eV_per_atom": 5.73, "band_gap_eV": 0.0, "states_at_fermi_level_per_eV_per_atom": 0.46, "unenhanced_sommerfeld_coefficient_mJ_per_K2_per_mol_of_atoms": 1.09, "density_g_per_cm3": 8.23, "volume_Å3_per_atom": 17.94, "magnetic_order": "none", "dimensions_of_bonding": 3, "is_polar": true, "nearest_neighbours_Å": {"Ru–P": 2.33, "Ru–Ge": 2.45, "La–Ru": 3.23}, "neighbours": {"La": "8 Ru (4 at 3.23 and 4 at 3.40 Å), 4 Ge at 3.27 Å and 4 P at 3.28 Å [1 more P at 3.71 Å]", "Ru": "2 P at 2.33 Å, 2 Ge at 2.45 Å, 4 Ru at 2.95 Å and 4 La (2 at 3.23 and 2 at 3.40 Å)", "Ge": "4 Ru at 2.45 Å, 1 P at 2.84 Å and 4 La at 3.27 Å [1 more La at 3.75 Å]", "P": "4 Ru at 2.33 Å, 1 Ge at 2.84 Å and 4 La at 3.28 Å"}, "lowest_mixture_of_other_formulas": [{"formula": "LaRu2Ge2", "space_group": "I4/mmm", "share_of_atoms": 0.5, "formation_energy_eV_per_atom": -0.738, "structure_is_from": "the Materials Project"}, {"formula": "LaRu2P2", "space_group": "I4/mmm", "share_of_atoms": 0.5, "formation_energy_eV_per_atom": -1.155, "structure_is_from": "the Materials Project"}], "energy_above_that_mixture_meV_per_atom": -27}, "structure": {"cell": {"a": 4.176, "c": 10.287}, "sites": [["La", "2a", 0, 0, 0], ["Ru", "4b", 0, 0.5, 0.2394], ["Ge", "2a", 0, 0, 0.3641], ["P", "2a", 0, 0, 0.6397]], "relaxed_in": "r²SCAN", "before_relaxation": {"source": "a calculated one from the Open Quantum Materials Database", "space_group": "I4mm", "cell": {"a": 4.201, "c": 10.273}, "sites": [["La", "2a", 0, 0, 0], ["Ru", "4b", 0, 0.5, 0.2404], ["Ge", "2a", 0, 0, 0.3676], ["P", "2a", 0, 0, 0.639]]}}, "notes_on_the_results": {"notes": ["Through its 4 P, La shares edges with 4 La, and corners with 4 La (La–P–La 128°). That count leaves out Ru and Ge.", "The formation energy is relative to double hcp La, hcp Ru, diamond Ge and black P (measured enthalpies usually start from red P or else from white P, which lies higher).", "The relaxed crystal is itself among the listed phases, one from OQMD.", "No lower state came from starting with parallel spins."]}, "run_times": {"relaxation_and_ground_state": ["The learned potential PET-MAD, first guess at the structure, which DFT may not use (5 atoms): 11 s on 4 vCPUs (AMD EPYC).", "r²SCAN single point, 5 runs (5 atoms): from 8 s (400 k-points, light settings) to 16 s (972 k-points) on 4 vCPUs (AMD EPYC), summing to 62 s.", "r²SCAN relaxation (5 atoms, 400 k-points, 5 steps): 15 s on 4 vCPUs (AMD EPYC).", "r²SCAN single point with band energies (5 atoms, 512 k-points, bands at 210 k-points): 24 s on 4 vCPUs (AMD EPYC).", "Together these used 7.5 vCPU-minutes."]}}